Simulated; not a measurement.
{"formula": "PtSeS", "space_group": "C2/m", "property": "one free layer's structure and bands, and the energy to peel it off the crystal", "method": {"name": "r²SCAN+rVV10, with HSE06 for the gap that is marked so", "program": "dft", "known_error": "In our tests its exfoliation energies lay within the wide scatter of measurements for three crystals and 35% under the one measurement for a fourth, the gaps of 11 monolayers were on average a fifth narrower than tunnelling spectra give on a substrate (which itself narrows them), and the ionisation energies of three dichalcogenides were within 0.15 eV of the usual values on a substrate, so that with the narrow gaps their affinities came out 0.4 to 0.6 eV too large, while wide-gap BN's ionisation energy was 1.5 eV too small. Those tests were all without HSE06."}, "notes": ["X lies along the layer's a, and Y along its b.", "The layer's other figures leave out spin–orbit coupling.", "The shortest contact between the crystal's layers is Se–Se.", "The layer was relaxed with about 14 Å of vacuum between its images, keeping its symmetry, and wasn't tested for distortions or unstable vibrations. Its cell is converged to about 0.3% by its stress, with any steps made between relaxations in fixed cells.", "The space group and the ground state are the bulk crystal's, as are the sizes of the errors in the later notes, though their warnings about the method hold for the layer too."], "caution": "Some of these results are doubtful; see the notes after them.", "structure": {"free_layer": {"layer_group_in_its_standard_setting": "p2/m11", "cell": {"a": 3.597, "b": 6.231, "gamma": 90.0}, "columns": ["element", "x", "y", "height_Å"], "atoms": [["Pt", 0.0, 0.0, 0.0], ["Pt", 0.5, 0.5, 0.0], ["Se", 0.0, 0.6652, -1.397], ["Se", 0.0, 0.3348, 1.397], ["S", 0.5, 0.1684, -1.18], ["S", 0.5, 0.8316, 1.18]], "relaxed_in": "r²SCAN+rVV10"}, "bulk_crystal": {"cell": {"a": 11.55, "b": 3.601, "c": 6.246, "beta": 99.29}, "sites": [["Pt", "2a", 0, 0, 0], ["Pt", "2d", 0, 0.5, 0.5], ["Se", "4i", 0.1222, 0, 0.3709], ["S", "4i", 0.3965, 0, 0.1375]], "relaxed_in": "r²SCAN+rVV10", "starting_structure": "a calculated one from the Alexandria database"}}, "values": {"exfoliation_energy_meV_per_Å2": 19.4, "exfoliation_energy_meV_per_atom": 73, "exfoliation_energy_from_a_better_stacking_meV_per_Å2": 21.0, "layer_band_gap_eV": 1.67, "layer_gap_is_direct": false, "layer_least_direct_gap_eV": 1.77, "layer_valence_top_at": "a point 0.5 of the way from Γ to Y", "layer_conduction_bottom_at": "Y", "layer_band_gap_hse06_eV": 2.1, "layer_band_gap_with_spin_orbit_eV": 1.59, "layer_ionisation_energy_eV": 6.21, "layer_electron_affinity_eV": 4.54, "layer_magnetic_order": "none", "layer_thickness_between_outermost_nuclei_Å": 2.79, "layer_strain_when_freed_percent": {"least": -0.2, "greatest": -0.1}, "layer_spacing_in_the_crystal_Å": 5.7, "shortest_contact_between_layers_Å": 3.61}, "ground_state": {"method": "r²SCAN+rVV10", "program": "dft", "energy_above_hull_meV_per_atom": 15, "magnetic_order": "none"}, "notes_on_the_results": {"notes": ["By an estimate from runs of rigid layers, the crystal would gain 1.6 meV/Å² by sliding its layers to another stacking.", "Where the edges lie is less sure than the gap, since other valleys may come close.", "In HSE06, by the DFT code, at the same positions and without spin–orbit coupling, the layer's gap is 2.10 eV, indirect by 0.17 eV. The crystal's gap in HSE06 is 1.20 eV.", "In the DFT code's r²SCAN+rVV10, the layer's gap is 1.59 eV with spin–orbit coupling and 1.66 eV without.", "The remaining notes are on the crystal's structure and ground state.", "At its size, the gap in r²SCAN+rVV10 is typically 20 to 40% too narrow, by our tests, and can be under half the real one."]}, "run_times": {"this_property": ["r²SCAN+rVV10 single point, 11 runs (6 atoms): from 7 s (28 k-points, cell with vacuum) to 21 s (315 k-points) on 4 vCPUs (AMD EPYC), summing to 3.1 min.", "r²SCAN+rVV10 single point (6 atoms, 315 k-points): 9 s on 16 vCPUs (AMD EPYC).", "r²SCAN+rVV10 relaxation in a fixed cell, 4 runs (6 atoms, 45 k-points, cell with vacuum, 4 steps): 6 to 11 s each on 16 vCPUs, summing to 33 s.", "r²SCAN+rVV10 single point with band energies, 2 runs (6 atoms, bands at 69 k-points, cell with vacuum): 10 s (28 k-points) and 10 s (24 k-points) on 16 vCPUs (AMD EPYC).", "r²SCAN+rVV10 single point with band energies, 4 runs (6 atoms, cell with vacuum): from 16 s (28 k-points, bands at 29 k-points) to 25 s (28 k-points, bands at 56 k-points) on 4 vCPUs (AMD EPYC), summing to 78 s.", "HSE06 single point with band energies, 2 runs (6 atoms, bands at 7 k-points): 25 s (128 k-points) and 31 s (30 k-points) on 16 vCPUs (AMD EPYC).", "HSE06 single point (6 atoms, 128 k-points): 42 s on 16 vCPUs (AMD EPYC).", "r²SCAN+rVV10+SOC single point with band energies (6 atoms, 16 k-points, bands at 13 k-points, cell with vacuum): 12 s on 16 vCPUs (AMD EPYC).", "Together these used 63 vCPU-minutes."]}}